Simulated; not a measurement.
{"formula": "La3RhZn", "space_group": "C2/m", "property": "plasma frequency and Fermi velocity", "method": {"name": "r²SCAN", "program": "The DFT code and BoltzTraP2 26.3.1", "known_error": "In our tests on 28 metals, its plasma frequencies missed the measured ones by 13% in the median and were mostly too high, most of all in the magnets Fe and FeSn, at 1.7 and 2.6 times the measured."}, "notes": ["BoltzTraP2 interpolated the bands from 13118 irreducible k-points. The sums over the Fermi surface are at 300 K, without spin–orbit coupling. The plasma frequency is Drude's, unscreened. All electrons are taken to have one mean free path λ, which isn't calculated. Correlations that make electrons heavier are left out."], "structure": {"cell": {"a": 11.803, "b": 5.505, "c": 9.381, "beta": 112.64}, "sites": [["La", "4i", 0.1213, 0, 0.4152], ["La", "4i", 0.341, 0, 0.8512], ["La", "4i", 0.3768, 0, 0.2219], ["Rh", "4i", 0.392, 0, 0.5528], ["Zn", "4i", 0.0878, 0, 0.9546]], "relaxed_in": "r²SCAN", "starting_structure": "a calculated one from the Alexandria database"}, "values": {"plasma_frequency_eV": 2.23, "rms_fermi_velocity_1e5_m_per_s": 2.75, "resistivity_times_mean_free_path_1e-16_ohm_m2": 29.5, "lowest_plasma_frequency_eV": 1.93, "highest_plasma_frequency_eV": 2.62, "resistivity_times_mean_free_path_along_best_axis_1e-16_ohm_m2": 22.0, "resistivity_times_mean_free_path_along_worst_axis_1e-16_ohm_m2": 37.6}, "ground_state": {"method": "r²SCAN", "program": "dft", "energy_above_hull_meV_per_atom": 49, "magnetic_order": "none"}, "notes_on_the_results": {"notes": ["The plasma frequency is 2.62 eV at 16° from [101], 2.08 along b and 1.93 at 2° from [10−1], with a root mean square of 2.23. On their own k-mesh, these sums have 0.71 states per eV and atom at the Fermi level.", "The resistivity times λ is 22.0 × 10⁻¹⁶ Ω m² at 15° from [101], 34.0 along b and 37.6 along [10−1], with a harmonic mean of 29.5."]}, "run_times": {"this_property": ["r²SCAN single point with band energies, 21 runs (10 atoms, 192 k-points): from 21 s (bands at 85 k-points) to 3.0 min (bands at 1,514 k-points) on 16 vCPUs (Intel Xeon), summing to 26 min.", "BoltzTraP2, band interpolation and Boltzmann transport, 4 runs (10 atoms): from 2 s (7 bands, 85 irreducible k-points) to 10 s (8 bands, 1,514 irreducible k-points) on 4 vCPUs (AMD EPYC), summing to 19 s.", "BoltzTraP2, band interpolation and Boltzmann transport, 2 runs (10 atoms, 8 bands): 37 s (4,337 irreducible k-points) and 8.4 min (13,118 irreducible k-points) on 32 vCPUs (AMD EPYC).", "Together these used 12 vCPU-hours."]}}